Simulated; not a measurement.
{"formula": "KTlMgBr4", "space_group": "P2_1/m", "property": "band gap", "method": {"name": "HSE06, without phonons or spin–orbit coupling, but for the values that name the coupling", "program": "dft", "known_error": "In our tests on ten halides of Tl or Pb, HSE06 without spin–orbit coupling missed the measured gap by 0.3 eV on average, either way."}, "notes": ["HSE06's band edges were sought on its k-mesh, at points where the ground state's bands lie at or near their edges, and where its own levels pointed to a narrower gap. So a place that symmetry doesn't fix is usually taken from those bands, and is only rough.", "The change that spin–orbit coupling makes to the gap is from HSE06 made self-consistent with it.", "In our tests on five halides of Tl or Pb, HSE06's gap with the coupling was 0.4 to 1.0 eV narrower than the measured one.", "Coordinates of k are in the reciprocal axes of the conventional cell."], "structure": {"cell": {"a": 7.471, "b": 7.366, "c": 8.917, "beta": 108.15}, "sites": [["K", "2e", 0.2253, 0.25, 0.0583], ["Tl", "2e", 0.2591, 0.25, 0.5641], ["Mg", "2e", 0.775, 0.25, 0.2008], ["Br", "2e", 0.584, 0.25, 0.3825], ["Br", "2e", 0.5861, 0.25, 0.9172], ["Br", "4f", -0.0029, 0.0066, 0.7434]], "relaxed_in": "r²SCAN+rVV10", "starting_structure": "a calculated one from the Alexandria database"}, "values": {"band_gap_eV": 4.98, "gap_type": "indirect", "valence_top_at": "near k = (0.03, 0.38, 0.48)", "conduction_bottom_at": "zone-boundary point k = (0, 0, 0.5)", "least_direct_gap_eV": 5.14, "least_direct_gap_at": "zone-boundary point k = (0, 0, 0.5)", "band_gap_with_spin_orbit_eV": 4.68, "least_direct_gap_with_spin_orbit_eV": 4.78}, "ground_state": {"method": "r²SCAN+rVV10", "program": "dft", "energy_above_hull_meV_per_atom": 50, "band_gap_eV": 4.52, "band_gap_with_spin_orbit_eV": 4.17, "magnetic_order": "none"}, "run_times": {"this_property": ["HSE06 single point with band energies, 2 runs (14 atoms): 19 s (12 k-points, bands at 3 k-points) and 41 s (18 k-points, bands at 10 k-points) on 16 vCPUs (Intel Xeon).", "HSE06+SOC single point with band energies (14 atoms, 12 k-points, bands at 3 k-points): 59 s on 32 vCPUs (Intel Xeon).", "Together these used 47 vCPU-minutes."]}}